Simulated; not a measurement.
{"formula": "BaPdTe", "space_group": "I4_1md", "property": "Seebeck coefficient against doping and temperature", "of": {"carriers": "electrons"}, "method": {"name": "Boltzmann equation at a constant relaxation time, on HSE06's bands with spin–orbit coupling, as our own script fitted them to its levels and r²SCAN's", "program": "The DFT code and BoltzTraP2 26.3.1", "known_error": "In our tests on 16 doped crystals with gaps under 1 eV in r²SCAN, it missed 66 measured coefficients by 20 μV/K in the median, and nine in ten by under 70. Our checks add no k-points between the lines that a note describes, so a value can occasionally be off by several times what they show, above all where many bands cross near an edge, as in a supercell."}, "notes": ["Each mass is that of one parabolic band with as many electrons and the same conductivity or Seebeck coefficient. Those are of the electrons alone, and count the undoped crystal's own among them.", "The values without an axis are for grains of all orientations side by side.", "While one sign of carrier conducts, the coefficient depends on how the relaxation time changes with energy, and not on its length. The second set of values has scattering in proportion to the density of states, which in doped crystals missed measurements by more, nearly always falling short, and sometimes had the wrong sign.", "Doping only moves the Fermi level in the static crystal's bands, which is crude at 10²¹ per cm³. Phonon drag and polarons are left out, and whether the crystal can be so doped or so heated isn't calculated.", "The remaining notes are on the crystal's structure and ground state.", "Without spin–orbit coupling, a narrow gap in r²SCAN+rVV10 of a compound of Sb, Te, Hg or Tl can be too wide as well as too narrow."], "caution": "Some of these results are doubtful; see the notes after them.", "structure": {"cell": {"a": 4.625, "c": 16.292}, "sites": [["Ba", "4a", 0, 0, 0], ["Pd", "4a", 0, 0, 0.4178], ["Te", "4a", 0, 0, 0.584]], "relaxed_in": "r²SCAN+rVV10", "starting_structure": "a calculated one from the Alexandria database"}, "values": {"net_doping_per_cm3": [1e+18, 1e+19, 1e+20, 1e+21], "seebeck_coefficient_microvolt_per_K": {"300 K": [-661, -464, -272, -115], "600 K": [-754, -556, -359, -168], "900 K": [-342, -584, -394, -196]}, "seebeck_coefficient_with_scattering_by_density_of_states_microvolt_per_K": {"300 K": [-538, -343, -177, -92], "600 K": [-692, -496, -306, -147], "900 K": [null, -536, -363, -180]}, "seebeck_coefficient_by_axis_microvolt_per_K": {"a": {"300 K": [-654, -456, -264, -106], "600 K": [-745, -546, -350, -161], "900 K": [-520, -582, -388, -192]}, "c": {"300 K": [-719, -522, -334, -152], "600 K": [-798, -600, -402, -194], "900 K": [26, -592, -416, -209]}}, "conductivity_over_relaxation_time_1e18_per_ohm_m_s": {"300 K": [0.021, 0.21, 2.1, 21], "600 K": [0.022, 0.22, 2.2, 22], "900 K": [0.035, 0.22, 2.2, 22]}, "conductivity_over_relaxation_time_by_axis_1e18_per_ohm_m_s": {"a": {"300 K": [0.028, 0.28, 2.7, 26], "600 K": [0.026, 0.26, 2.6, 26], "900 K": [0.035, 0.26, 2.6, 25]}, "c": {"300 K": [0.0075, 0.075, 0.77, 12], "600 K": [0.012, 0.12, 1.2, 15], "900 K": [0.034, 0.14, 1.4, 16]}}, "undoped_seebeck_coefficient_microvolt_per_K": {"600 K": 478, "900 K": 294}, "undoped_seebeck_coefficient_with_scattering_by_density_of_states_microvolt_per_K": {"600 K": 793, "900 K": 510}, "undoped_seebeck_coefficient_by_axis_microvolt_per_K": {"a": {"600 K": null, "900 K": null}, "c": {"600 K": 844, "900 K": 526}}, "undoped_conductivity_over_relaxation_time_1e18_per_ohm_m_s": {"600 K": 0.0006, "900 K": 0.034}, "undoped_conductivity_over_relaxation_time_by_axis_1e18_per_ohm_m_s": {"a": {"600 K": 0.00037, "900 K": 0.025}, "c": {"600 K": 0.0011, "900 K": 0.052}}, "undoped_carriers_of_each_sign_per_cm3": {"600 K": 7200000000000000.0, "900 K": 4.5e+17}, "fermi_level_above_the_conduction_band_bottom_eV": {"300 K": [-0.12, -0.06, 0.0, 0.1], "600 K": [-0.31, -0.19, -0.07, 0.08], "900 K": [-0.5, -0.34, -0.16, 0.05]}, "conductivity_mass_in_electron_masses": {"300 K": [1.3, 1.3, 1.4, 1.3], "600 K": [1.3, 1.3, 1.3, 1.3], "900 K": [1.3, 1.3, 1.3, 1.3]}, "seebeck_mass_in_electron_masses": {"300 K": [3.7, 3.7, 3.8, 4.3], "600 K": [3.8, 3.8, 3.8, 3.6], "900 K": [3.3, 3.3, 3.3, 3.1]}, "highest_power_factor_over_relaxation_time_1e10_W_per_m_K2_s": {"300 K": 28, "600 K": 63, "900 K": 84}, "doping_at_that_power_factor_per_cm3": {"300 K": 1e+21, "600 K": 1e+21, "900 K": 1e+21}, "seebeck_coefficient_at_that_power_factor_microvolt_per_K": {"300 K": -115, "600 K": -168, "900 K": -196}, "gap_of_these_bands_eV": 1.08}, "ground_state": {"method": "r²SCAN+rVV10", "program": "dft", "energy_above_hull_meV_per_atom": 60, "magnetic_order": "none"}, "notes_on_the_results": {"notes": ["The bands are r²SCAN's, corrected by a fit to HSE06's own levels at 47 k-points. Near the edges the fit misses a point that is left out of it by about 3 meV, on average.", "The bands have a gap of 1.08 eV, against a gap of 0.61 eV in r²SCAN with spin–orbit coupling.", "Within 0.3 eV of their bottom, the conduction bands have minima at Γ (one valley), at a point near k = (0.45, 0.45, 0) (4 valleys, in one spin–orbit branch, 0.01 eV higher), at a point near k = (0.5, 0.4, 0.5) (2 valleys, in one spin–orbit branch, 0.05 eV higher), at a point near k = (0.43, 0, 1) (4 valleys, in one spin–orbit branch, 0.06 eV higher) and further off at other points. Here k is in the reciprocal axes of the conventional cell. Valleys with a barrier of under 15 meV between them count as one. Where the coupling parts the spins, a valley that is named for a point may lie beside it. Where two bands cross, the interpolation can make the crossing look like a valley.", "The sums count the calculated bands' states within 1.2 eV of the band edges, with BoltzTraP2's limit on the Fermi function's argument (fd._FD_XMAX) set to 60. For the second set, our script finds the mean squared velocity at each energy in bins of 0.005 meV, on up to eight randomly shifted k-meshes.", "BoltzTraP2 interpolated the bands from 1,629 k-points that symmetry leaves distinct, and misses further points near the edges by about 1 meV. The crystal's lattice planes lie up to 8.1 Å apart, so each k-point near a band edge was put on a line of 12 across the zone, at right angles to those planes. As a check, the sums were repeated with lines of half as many, and with a Fourier series that is smoother from one line to the next, each time with other random shifts. That changes the given tables of Seebeck coefficients and conductivities by 5% or less, with a coefficient's size taken as at least 86 μV/K and at most 500. Any that it changes by over 5%, or doesn't give, is null, as is an axis's coefficient wherever its conductivity is. So is any mass or power factor that rests on one, or itself changes by over 10%, or whose best doping isn't settled.", "The undoped crystal's own electrons and holes change the coefficient by 10 μV/K or more up to 10¹⁸ per cm³ at 900 K, and the second set's often at heavier doping and lower temperature too. Those values hang on the gap, and on giving electrons and holes the same relaxation time.", "The undoped values hang on the gap, and the coefficient above all on the assumption that electrons and holes have the same relaxation time. At 600 K they hold only for a perfect crystal, since a real one's defects can outnumber so few carriers. At 300 K so few carriers cross the gap that they aren't given.", "The highest power factor is sought among the dopings of 10¹⁷ to 10²¹ per cm³ that give the coefficient the carriers' own sign, and leave the Fermi level within 0.5 eV of the gap. At 300, 600 and 900 K it is still rising at one of those limits.", "The remaining notes are on the crystal's structure and ground state.", "Another structure of this formula, one from Alexandria in space group P6_3/mmc, lies 11 meV per atom below the crystal."]}, "run_times": {"this_property": ["r²SCAN single point, 2 runs (6 atoms): 8 s (75 k-points) and 12 s (243 k-points) on 4 vCPUs (AMD EPYC).", "r²SCAN single point with band energies, 2 runs (6 atoms, 147 k-points): 10 s (bands at 9 k-points) and 23 s (bands at 87 k-points) on 4 vCPUs (AMD EPYC).", "r²SCAN+SOC single point with band energies, 5 runs (6 atoms, 100 k-points): from 15 s (bands at 30 k-points) to 56 s (bands at 124 k-points) on 16 vCPUs, summing to 3.3 min.", "r²SCAN+SOC single point with band energies (6 atoms, 100 k-points, bands at 6 k-points): 31 s on 4 vCPUs (Intel Xeon).", "Gaussian-process model of a hybrid's correction to the bands, 3 runs: 2 s each on 4 vCPUs (AMD EPYC), summing to 6 s.", "HSE06+SOC single point with band energies, 2 runs (6 atoms, 25 k-points, light settings): 69 s (bands at 18 k-points) and 2.5 min (bands at 23 k-points) on 16 vCPUs (Intel Xeon).", "r²SCAN+SOC single point with band energies, 8 runs (6 atoms, 100 k-points, bands at 147 k-points): 63 to 78 s each on 16 vCPUs (Intel Xeon), summing to 9.4 min.", "BoltzTraP2, band interpolation and Boltzmann transport, 3 runs (6 atoms, 12 bands): from 27 s to 53 s (both of those: 1,629 irreducible k-points) on 4 vCPUs (AMD EPYC), summing to 2.1 min.", "BoltzTraP2, band interpolation and search for valleys (6 atoms, 12 bands, 459 irreducible k-points): 15 s on 4 vCPUs (AMD EPYC).", "Together these used 4.6 vCPU-hours."]}}